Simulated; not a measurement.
{"material": "P6₃/mmc CuS(0001) on P6₃/mmc Nb₄AlC₃(0001)", "family": "joints between two conductors", "design": {"substrate": "Nb4AlC3", "film": "CuS", "fit": 1}, "method": "One abrupt interface between two stoichiometric slabs in vacuum, at 0 K, with the film strained to the substrate. Indices are on the axes of each space group's standard setting. Each crystal was relaxed beforehand in r²SCAN+rVV10 in VASP. The learned potential PET-MAD ranked its faces and endings, and with D3 chose the arrangement, and but for magnetic metals and some other magnets set the film's thinning and inner displacements and each slab's far face, which DFT holds as they are. r²SCAN+rVV10 in our DFT code (PAW, 480 eV, dipole correction) relaxed up to 6 Å on each side of the interface, and the same atoms of each slab alone, for up to three pairs of endings. The values are those of the pair whose joined cell has the lowest energy in that DFT, once their unlike far faces are allowed for. The joined cells have the same atoms, and what one far face costs more than another is taken from single points of the same method, on slabs as wide as one repeat of the ending, which have those far faces, as the potential relaxed them, under the same top. A pair whose interface has other shares of the elements can't be compared in that way. It is placed by its work of separation less the cost of its two cuts, which is the potential's with the bare slabs' gain in DFT taken off, against a pair that differs from it in nothing else, and where two do, against the one that puts it further forward.", "check_against_measurements": {"summary": "The works were compared with published values for 30 pairs. The 6 pairs of solid elements, whose values rest on estimated surface energies, were 0.27 J/m² off (root mean square), but the 24 of a metal on a carbide, nitride or boride, mostly measured as liquid drops and then raised by 28% (the median by which the solid metals' calculated surface energies exceed their liquids' measured surface tensions), were 1.3 J/m² too high on average, and their differences hardly beat predicting none (1.15 against 1.26 J/m²). The work functions of 41 faces, nearly all of elements, were 0.31 eV off, and 0.11 eV too low on average. Works between other compounds, and the distance, are unchecked. About a fifth of the library was added after this comparison: most of its magnets, ordered alloys and semimetals, every crystal of over 24 atoms, and those with Pr, Nd or a noble gas.", "properties": {"work of separation": {"bar": "missed, with an error in a change of 1.18 J/m², against a bar of 0.45 and 1.44 for predicting no change", "least_change_taken_as_resolved": "1.45 J/m²"}, "contact potential": {"bar": "missed, with an error in a change of 0.41 eV, against a bar of 0.30 and 0.82 for predicting no change", "least_change_taken_as_resolved": "0.45 eV"}}}, "warnings": ["Nothing tests how far the two crystals would react in time, or whether this interface could be grown. Other faces, endings or oxygen contents can give very different values."], "caution": "Some of these results are doubtful; see the notes after them.", "substrate": {"formula": "Nb4AlC3", "space_group": "P6_3/mmc", "lattice_lengths_A": [3.135, 3.135, 24.262], "face": "(0001)", "cells_in_the_ending": 1, "outer_planes_before_relaxing": "Nb, C at 1.2 Å, Nb at 2.5 Å", "on_the_relaxed_bare_face": "each element's outermost atom lies at a depth of 0.0 Å for Nb, 1.1 Å for C and 9.8 Å for Al", "bare_work_function_eV": 4.6}, "film": {"formula": "CuS", "space_group": "P6_3/mmc", "lattice_lengths_A": [3.755, 3.755, 16.253], "face": "(0001)", "cells_in_the_ending": 1, "outer_planes_before_relaxing": "CuS, Cu at 2.3 Å", "on_the_relaxed_bare_face": "each element's outermost atom lies at a depth of 0.0 Å for Cu and 0.3 Å for S", "note": "The lattice lengths are the unstrained crystal's, and the bare levels the strained film's.", "bare_work_function_eV": 5.03}, "fit": "3 cells of CuS(0001) on 4 of Nb₄AlC₃(0001), with [01-10] along [11-20], in 34.1 Å² and 68 atoms; the film is strained by −3.6% and −3.6% in the plane and +1.7% along its normal", "values": {"work_of_separation_J_per_m2": 3.07, "shortest_distance_across_A": 2.49, "contact_potential_eV": 0.43}, "standard_errors": {}, "definitions": {"work_of_separation_J_per_m2": "The energy to part the interface into two relaxed slabs, with the film still strained.", "shortest_distance_across_A": "The shortest distance between an atom of the substrate and one of the film.", "contact_potential_eV": "The film's work function less the substrate's, on the bare faces that join."}, "search": ["the learned potential PET-MAD, with D3's dispersion, relaxed 32 placings of 4 pairs of endings, and has a work of separation of 3.59 J/m² for this one", "Nb₄AlC₃ ends, before relaxing and in one cell of its face, in Nb, C at 1.2 Å, Nb at 2.5 Å", "CuS ends, before relaxing and in one cell of its face, in CuS, Cu at 2.3 Å"], "other_endings": null, "bonding": "shortest distance across 2.49 Å (S–Nb, the film's atom first); contacts within 1.17 times their covalent radii and 0.7 Å of both atoms' shortest: S–Nb 20.6 per nm² at 2.49–2.73 Å, Cu–Nb 20.6 per nm² at 2.82–3.35 Å", "structure": {"cell_A": [[6.271, 0.0, 0.0], [-3.135, 5.43, 0.0], [0.0, 0.0, 40.32]], "symbols": "Al Nb C Nb C Nb C Nb Al Nb C Nb C Nb C Nb Al Nb C Nb C Nb C Nb Al Nb C Nb C Nb C Nb Cu S S Cu Cu S Cu S S Cu Cu S Cu S S Cu Cu S Cu S S Cu Cu S Cu S S Cu Cu S Cu S S Cu Cu S", "substrate_atoms": 32, "positions_from_the_learned_potential_A": [[1.57, 0.9, 7.16], [6.27, 0.0, 9.37], [-0.0, 1.81, 10.55], [1.57, 0.91, 11.85], [0.0, 0.0, 13.17], [0.02, 1.82, 14.54], [1.56, 0.92, 15.84], [3.13, 5.41, 17.03], [0.01, 3.62, 7.16], [4.7, 2.72, 9.37], [-1.57, 4.53, 10.55], [-0.0, 3.62, 11.85], [-1.57, 2.72, 13.18], [-1.58, 4.53, 14.53], [0.03, 3.62, 15.8], [-1.54, 2.72, 16.96], [4.71, 0.9, 7.16], [3.13, 0.0, 9.37], [3.13, 1.81, 10.55], [4.7, 0.91, 11.85], [-0.0, 5.42, 13.19], [3.12, 1.82, 14.49], [4.71, 0.9, 15.83], [3.12, 0.02, 16.96], [3.14, 3.62, 7.16], [1.57, 2.72, 9.37], [1.57, 4.53, 10.55], [3.13, 3.62, 11.85], [1.57, 2.72, 13.17], [1.58, 4.52, 14.52], [3.11, 3.6, 15.88], [1.55, 2.69, 17.08], [2.76, 4.75, 33.16], [0.67, 1.13, 32.83], [0.67, 1.14, 30.64], [4.85, 1.14, 29.88], [2.79, 4.78, 27.58], [4.88, 1.16, 27.58], [4.87, 1.15, 25.25], [0.69, 1.15, 24.48], [0.63, 1.05, 22.38], [2.7, 4.62, 21.7], [-0.57, 1.68, 19.38], [2.87, 4.97, 19.47], [2.76, 1.13, 33.16], [3.81, 2.94, 32.83], [3.81, 2.95, 30.64], [1.72, 2.95, 29.88], [2.79, 1.16, 27.58], [1.74, 2.97, 27.58], [1.74, 2.96, 25.25], [3.83, 2.96, 24.48], [3.89, 2.92, 22.37], [2.7, 1.2, 21.67], [1.69, 2.89, 20.04], [3.33, 1.79, 18.89], [-0.37, 2.94, 33.16], [0.67, 4.75, 32.83], [0.67, 4.76, 30.64], [-1.42, 4.76, 29.88], [-0.35, 2.97, 27.58], [-1.39, 4.78, 27.58], [-1.4, 4.77, 25.25], [0.69, 4.77, 24.48], [0.63, 4.81, 22.37], [-0.27, 2.92, 21.67], [1.74, 0.35, 19.37], [-0.1, 3.77, 18.9]], "relaxed_positions_A": [[1.57, 0.9, 7.16], [6.27, 0.0, 9.37], [-0.0, 1.81, 10.55], [1.57, 0.91, 11.85], [-0.0, -0.0, 13.17], [0.01, 1.8, 14.54], [1.55, 0.91, 15.82], [3.12, 5.41, 17.0], [0.01, 3.62, 7.16], [4.7, 2.72, 9.37], [-1.57, 4.53, 10.55], [-0.0, 3.62, 11.85], [-1.57, 2.71, 13.18], [-1.58, 4.53, 14.53], [0.01, 3.61, 15.77], [-1.58, 2.72, 16.95], [4.71, 0.9, 7.16], [3.13, 0.0, 9.37], [3.13, 1.81, 10.55], [4.7, 0.91, 11.85], [-0.0, 5.43, 13.18], [3.14, 1.82, 14.49], [4.72, 0.9, 15.82], [3.13, 0.02, 16.95], [3.14, 3.62, 7.16], [1.57, 2.72, 9.37], [1.57, 4.53, 10.55], [3.13, 3.62, 11.85], [1.57, 2.71, 13.18], [1.58, 4.53, 14.53], [3.12, 3.62, 15.82], [1.59, 2.7, 17.01], [2.74, 4.74, 33.17], [0.65, 1.12, 32.84], [0.65, 1.13, 30.66], [4.83, 1.13, 29.9], [2.76, 4.76, 27.6], [4.85, 1.14, 27.59], [4.85, 1.13, 25.27], [0.67, 1.13, 24.5], [0.64, 1.08, 22.39], [2.71, 4.67, 21.68], [-0.54, 1.7, 19.39], [2.86, 4.96, 19.44], [2.74, 1.12, 33.17], [3.78, 2.93, 32.84], [3.78, 2.94, 30.66], [1.69, 2.94, 29.9], [2.76, 1.14, 27.6], [1.72, 2.95, 27.59], [1.71, 2.94, 25.27], [3.8, 2.94, 24.5], [3.83, 2.92, 22.38], [2.71, 1.16, 21.64], [1.67, 2.9, 20.06], [3.33, 1.79, 18.9], [-0.4, 2.93, 33.17], [0.65, 4.74, 32.84], [0.65, 4.75, 30.66], [-1.44, 4.75, 29.9], [-0.37, 2.95, 27.6], [-1.42, 4.76, 27.59], [-1.42, 4.76, 25.27], [0.67, 4.75, 24.5], [0.63, 4.77, 22.38], [-0.33, 2.91, 21.68], [1.71, 0.42, 19.35], [-0.09, 3.75, 18.83]], "largest_force_eV_per_A": 0.031}, "notes_on_the_results": {"warnings": ["The pairs of endings don't all have the same shares of the elements at their interfaces. Between those that differ, the true order depends on the elements' chemical potentials, which the ranking leaves out.", "The comparison with measurements ranked the pairs of endings by their works of separation less the learned potential's costs of cutting their faces, and wasn't repeated with this ranking."], "why_null": "Values of other_endings that aren't known to be sound are left out."}, "run_times": ["structure search with the learned potential PET-MAD and D3 (68 atoms): 124 s on 16 vCPUs (AMD EPYC).", "r²SCAN+rVV10 relaxation of a slab in our DFT code, 7 runs (32 to 68 atoms): 28 to 1,071 s each on 16 vCPUs (AMD EPYC, Intel Xeon).", "r²SCAN+rVV10 single point of a slab in our DFT code, 7 runs (32 to 68 atoms): 13 to 121 s each on 16 vCPUs (AMD EPYC, Intel Xeon).", "r²SCAN+rVV10 single points of two or three slabs that differ in their far faces, for the ranking, in our DFT code (12 to 24 atoms): 72 s on 16 vCPUs (Intel Xeon)."]}